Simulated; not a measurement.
{"formula": "U2Ga3Al", "space_group": "P6_3/mmc", "property": "relaxed structure and formation energy", "method": {"name": "r²SCAN", "program": "dft", "known_error": "On compounds of Pa to Cm in our tests, with or without rVV10, it missed over 50 measured formation enthalpies by 0.07 to 0.08 eV per atom and 147 volumes by 2.2% on average. Its competing phases and elements may have used any of our builds. Put on one zero, their energies agreed within 0.13 meV per atom in nine of ten, but about one magnetic run in fifty ended in another state."}, "notes": ["A learned potential took the relaxation's first steps, and DFT finished it. No distortion of lower symmetry was looked for, except any that an order of spins or orbitals brings, so the crystal may be unstable against one.", "The values with spin–orbit coupling rest on a further run, with no atom moved and the spins started along c. All the others leave it out. With Pa to Cm we haven't tested the coupling's effect on the formation energy against measurement, and it can differ much between functionals and between programs.", "The hull is built from a list of measured and predicted phases of these elements, in the same method. Most of those were relaxed by a learned potential and then loosely by DFT, which in a few left the potential's cell as it was.", "In our tests the cohesive energies of Th to Cm missed by up to 1 eV per atom.", "The states at the Fermi level are averaged over about 0.1 eV.", "Our list of phases has no other structure of this formula, so none was compared.", "A partly filled 5f shell has several states in r²SCAN, and a calculation can end in one that is up to 0.1 eV per atom above the lowest, with another gap and another ranking of the magnetic orders. In our tests, r²SCAN's volumes for metals with moments on uranium ran from 4% too small to 7% too large.", "The moments on uranium are the spins alone, without the orbital moment, which opposes the spin and is usually as large or larger. The real moments on uranium, and their order, may be quite different, and in many such metals they vanish.", "Uranium has no stable isotope, so this crystal is radioactive.", "DFT can miss strong correlation in the 5f bands of uranium, so the real states at the Fermi level may be quite different.", "r²SCAN can give a metal moments that are too large, or that the real one lacks, and can choose the wrong order."], "structure": {"cell": {"a": 5.681, "c": 8.201}, "sites": [["U", "4f", "1/3", "2/3", 0.0916], ["Ga", "6h", 0.8231, 0.6462, 0.25], ["Al", "2a", 0, 0, 0]], "relaxed_in": "r²SCAN", "before_relaxation": {"source": "a calculated one from the Alexandria database", "space_group": "P6_3/mmc", "cell": {"a": 5.613, "c": 8.349}, "sites": [["U", "4f", "1/3", "2/3", 0.0954], ["Ga", "6h", 0.8239, 0.6478, 0.25], ["Al", "2a", 0, 0, 0]]}}, "values": {"formation_energy_eV_per_atom": -0.342, "energy_above_hull_meV_per_atom": 19, "cohesive_energy_eV_per_atom": 4.18, "band_gap_eV": 0.0, "states_at_fermi_level_per_eV_per_atom": 0.42, "unenhanced_sommerfeld_coefficient_mJ_per_K2_per_mol_of_atoms": 0.98, "density_g_per_cm3": 10.32, "volume_Å3_per_atom": 19.1, "magnetic_order": "antiferromagnetic", "kind_of_order_is_decided_in_this_method": true, "net_moment_μB_per_formula_unit": 0.0, "formation_energy_with_spin_orbit_eV_per_atom": -0.329, "band_gap_with_spin_orbit_eV": 0.0, "states_at_fermi_level_with_spin_orbit_per_eV_per_atom": 0.42, "dimensions_of_bonding": 3, "is_polar": false, "nearest_neighbours_Å": {"U–U": 2.6, "Ga–Ga": 2.67, "Ga–Al": 2.69}, "neighbours": {"U": "4 U (1 at 2.60 and 3 at 3.61 Å), 9 Ga (6 at 3.12 and 3 at 3.20 Å) and 3 Al at 3.36 Å", "Ga": "4 Ga (2 at 2.67 and 2 at 3.01 Å), 2 Al at 2.69 Å and 6 U (4 at 3.12 and 2 at 3.20 Å) [distorted icosahedron]", "Al": "6 Ga at 2.69 Å and 6 U at 3.36 Å [icosahedron]"}, "lowest_mixture_of_other_formulas": [{"formula": "UGa2", "space_group": "P6/mmm", "share_of_atoms": 0.75, "formation_energy_eV_per_atom": -0.388, "structure_is_from": "the Materials Project"}, {"formula": "UAl2", "space_group": "P6_3/mmc", "share_of_atoms": 0.25, "formation_energy_eV_per_atom": -0.279, "structure_is_from": "the Materials Project"}], "energy_above_that_mixture_meV_per_atom": 19}, "notes_on_the_results": {"notes": ["The formation energy is relative to α-U, α-Ga and fcc Al.", "The relaxed crystal is itself among the listed phases, one from Alexandria."]}, "run_times": {"relaxation_and_ground_state": ["The learned potential PET-OMat, first guess at the structure, which DFT may not use (12 atoms): 9 s on 4 vCPUs (AMD EPYC).", "r²SCAN single point, 5 runs (12 atoms): from 9 s (48 k-points, spin-polarised) to 1.8 min (486 k-points, spin-polarised) on 4 vCPUs, summing to 2.8 min.", "r²SCAN single point, 4 runs (24 atoms, spin-polarised, light settings): from 14 s to 57 s (both of those: 120 k-points) on 16 vCPUs, summing to 2.1 min.", "r²SCAN relaxation, 3 runs (12 atoms, 245 k-points): from 3.0 min (8 steps) to 14 min (spin-polarised, 7 steps) on 4 vCPUs (Intel Xeon), summing to 26 min.", "r²SCAN relaxation (12 atoms, 245 k-points, spin-polarised, 6 steps): 3.5 min on 16 vCPUs (AMD EPYC).", "r²SCAN single point, 4 runs (12 atoms, spin-polarised, light settings): from 49 s (240 k-points) to 2.7 min (245 k-points) on 4 vCPUs, summing to 5.9 min.", "r²SCAN single point, 3 runs (spin-polarised): from 30 s (12 atoms, 245 k-points, light settings) to 49 s (24 atoms, 120 k-points, light settings) on 16 vCPUs (AMD EPYC), summing to 2.0 min.", "r²SCAN single point with band energies (12 atoms, 486 k-points, bands at 95 k-points, spin-polarised): 4 s on one H100 GPU.", "r²SCAN single point with density of states (12 atoms, 100 k-points, 800-point k-mesh for the density of states, spin-polarised): 75 s on 4 vCPUs (Intel Xeon 6975P-C).", "r²SCAN+SOC single point with density of states (12 atoms, 100 k-points, 800-point k-mesh for the density of states): 86 s on 4 vCPUs (AMD EPYC 9R45).", "Together these used 4.5 vCPU-hours and 4 s of an H100."]}}